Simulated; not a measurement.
{"formula": "LiAlCr4S8", "space_group": "F-43m", "property": "refractive index and optical absorption", "method": {"name": "r²SCAN by independent particles, moved to HSE06's gap, without excitons, local fields, phonons or spin–orbit coupling", "program": "dft", "known_error": "We have no test on magnets, and in our tests on 54 other crystals with direct gaps over 1.2 eV, it missed the refractive index measured below the gap by 3% on average."}, "notes": ["In a magnet one shift for all transitions is crude, and those within an ion's own shell, which colour many such crystals, are missing. Its magnetic order, with its orbitals, has less symmetry than the given structure, and so adds to any difference between polarisations. Domains, or warmth, would average that part out.", "HSE06 can open a false gap in a magnetic chalcogenide, pnictide or intermetallic compound of V, Cr, Fe, Co or Ni that is really a metal, or make a real gap far too wide: in one of our tests three times the measured one.", "The onsets share the error of HSE06's gap. In our tests on 44 magnetic insulators of 3d metals, HSE06 missed the measured gap, mostly an edge of absorption, by 0.7 eV on average, and was usually too wide.", "The remaining notes are on the crystal's structure and ground state.", "r²SCAN can choose the wrong magnetic order, or give one to a crystal that really has none."], "caution": "Some of these results are doubtful; see the notes after them.", "structure": {"cell": {"a": 10.015}, "sites": [["Li", "4a", 0, 0, 0], ["Al", "4c", 0.25, 0.25, 0.25], ["Cr", "16e", 0.6285, 0.6285, 0.6285], ["S", "16e", 0.3818, 0.3818, 0.3818], ["S", "16e", 0.8638, 0.8638, 0.8638]], "relaxed_in": "r²SCAN", "starting_structure": "a calculated one, made by putting other elements into a structure from the Materials Project or the Crystallography Open Database and relaxing it with the learned potential PET-OMat"}, "values": {"refractive_index_at_long_wavelengths": 2.66, "electronic_permittivity": 7.05, "refractive_index_at_589_nm": 2.89, "abbe_number": null, "onset_of_direct_absorption_at_1_per_μm_eV": 2.86, "onset_above_band_gap_eV": 0.28, "onset_of_direct_absorption_at_10_per_μm_eV": 3.03, "direct_absorption_at_589_nm_per_μm": 0, "efficiency_of_an_ideal_solar_cell_0.5_μm_thick_by_direct_absorption_percent": 5.9}, "ground_state": {"method": "r²SCAN", "program": "dft", "energy_above_hull_meV_per_atom": 0, "magnetic_order": "antiferromagnetic"}, "notes_on_the_results": {"notes": ["Every transition is moved up by 0.89 eV, which makes the least direct gap 2.70 eV, as in HSE06. The band gap in HSE06 is 2.58 eV, and without phonons nothing is absorbed between the two.", "The transition across r²SCAN's least direct gap is forbidden or nearly so: its Kane energy 2|p|²/m is under 0.01 eV. The first transition at that point whose mean Kane energy is 1 eV or more lies 0.19 eV higher.", "The polarisations' onsets lie close together: their spread, from where one reaches 1 per μm to where all do, is 0.04 eV.", "Up to 10 eV, the mean ε₂, smoothed by 0.1 eV, has peaks of 9.0 at 4.9 eV, 7.8 at 5.8 eV and 7.9 at 6.4 eV.", "The mean index rises by 0.2528 from 656 to 486 nm, for an Abbe number of 7.5, which doesn't count, since the crystal absorbs at or near those wavelengths.", "Sunlight (AM1.5G) offers 5.3 mA/cm² above the band gap of 2.58 eV, of which a film 500 nm thick on a mirror, with no reflection at its front, absorbs 2.8 by direct transitions. With only the radiative loss of a perfect absorber with that gap, a film's efficiency would be 5.9%.", "The order of its spins splits polarisations that the given structure makes alike, so the spread of the onsets is unsure, and the birefringence may owe something to that order.", "The remaining notes are on the crystal's structure and ground state.", "Without a U, the gap in r²SCAN of a compound with moments on an open d shell can be several times too narrow."]}, "run_times": {"this_property": ["HSE06 single point with band energies (28 atoms, 3×3×3 k-mesh, bands at 5 k-points, spin-polarised): 60 s on 16 vCPUs (Intel Xeon).", "r²SCAN single point with independent-particle optics (28 atoms, 108 k-points, 250 bands, k·p interpolation between the k-points, spin-polarised): 2.2 min on 16 vCPUs (Intel Xeon).", "r²SCAN single point with independent-particle optics (28 atoms, 108 k-points, 1 k-point for the optics, 83 empty bands, spin-polarised): 71 s on 16 vCPUs (Intel Xeon).", "Together these used 70 vCPU-minutes."]}}